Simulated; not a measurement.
{"formula": "ZrMoCr", "space_group": "Imma", "property": "electric field gradients and quadrupole couplings", "method": {"name": "r²SCAN", "program": "dft", "known_error": "In our tests on 74 crystals, none a known magnet or with a U, 83 quadrupole couplings lay typically 10% from the measured ones, but small ones can be far off, and in four salts with nearly degenerate d orbitals Fe's Mössbauer splittings were mostly 1.6 to 3 times too large."}, "notes": ["The gradients are for atoms at rest. Vzz is the tensor's principal value of largest size. A coupling is the size of eQVzz/h, for the isotope's tabulated quadrupole moment Q (Stone, IAEA, INDC(NDS)-0833, 2021).", "The gradients are those of the magnetic state, whose order, uneven filling of the orbitals or slight distortion can give a site a gradient or an asymmetry that the structure's symmetry forbids. Where it makes a site's atoms differ, the largest is given. An NQR line leaves out the hyperfine field of that order, which would split it.", "The remaining notes are on the crystal's structure and ground state.", "r²SCAN puts the magnetic metals Cr, Fe and Co too low in energy beside many of their compounds, so one that has been made can seem unstable, most of all where that element is among its competing phases.", "r²SCAN can give a metal moments that are too large, or that the real one lacks, and can choose the wrong order."], "caution": "Some of these results are doubtful; see the notes after them.", "values": {"sites": {"Zr": {"Vzz_1e21_V_per_m2": -1.38, "asymmetry": 0.48, "isotope": "91Zr", "quadrupole_coupling_size_MHz": 5.86, "highest_NQR_line_MHz": 1.69}, "Mo": {"Vzz_1e21_V_per_m2": 6.14, "asymmetry": 0.6, "isotope": "95Mo", "quadrupole_coupling_size_MHz": 3.27, "highest_NQR_line_MHz": 0.924}, "Cr": {"Vzz_1e21_V_per_m2": 1.93, "asymmetry": 0.71, "Vzz_axis": "at 45° to its shortest bond (to Cr)", "isotope": "53Cr", "quadrupole_coupling_size_MHz": 7.0, "highest_NQR_line_MHz": 3.79}}}, "structure": {"cell": {"a": 5.221, "b": 5.179, "c": 7.623}, "sites": [["Zr", "4e", 0, 0.25, 0.6249], ["Mo", "4a", 0, 0, 0], ["Cr", "4c", 0.25, 0.25, 0.25]], "relaxed_in": "r²SCAN", "starting_structure": "a calculated one from the Materials Project"}, "ground_state": {"method": "r²SCAN", "program": "dft", "energy_above_hull_meV_per_atom": 71, "magnetic_order": "antiferromagnetic"}, "notes_on_the_results": {"notes": ["By Löwdin's projections, Cr's d orbitals hold 5.05 electrons, and dxy + dx²−y² − (dxz + dyz)/2 − dz² is +0.05, with z along the axis of Vzz. These counts move charge from anions to cations, so they compare only between sites with like neighbours, and to about 0.03 electron. A positive imbalance makes Vzz more positive, but uneven p orbitals, which aren't counted, often outweigh it.", "At Zr and Mo, a coarser mesh of k-points may change the gradient by up to a quarter, or by 0.04 × 10²¹ V/m² where it is small."]}, "run_times": {"this_property": ["r²SCAN single point with electric field gradients, 2 runs (12 atoms, spin-polarised): 27 s (480 k-points) and 41 s (864 k-points) on 16 vCPUs (AMD EPYC).", "r²SCAN single point (12 atoms, 480 k-points, spin-polarised): 29 s on 16 vCPUs (AMD EPYC).", "Together these used 26 vCPU-minutes."]}}